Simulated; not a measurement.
{"formula": "YSc2In3Se6", "space_group": "C2/m", "property": "effective masses", "method": {"name": "r²SCAN+rVV10 without spin–orbit coupling or phonons, as the bare bands' conductivity masses, averaged over each edge's carriers at 300 K", "program": "The DFT code and BoltzTraP2 26.3.1", "known_error": "In our tests against HSE06 with spin–orbit coupling, r²SCAN's mean masses were 8% off for the electrons of 12 semiconductors and 13% off for the holes of nine, which were mostly too light."}, "notes": ["A carrier's mass is the harmonic mean over directions.", "The distance to the next band is the least at one k-point, among the states within 0.1 eV of the edge.", "Spin–orbit coupling on its heavy atoms can change the masses markedly.", "Coordinates of k are in the reciprocal axes of the conventional cell."], "caution": "Some of these results are doubtful; see the notes after them.", "structure": {"cell": {"a": 6.879, "b": 11.895, "c": 7.959, "beta": 106.67}, "sites": [["Y", "2a", 0, 0, 0], ["Sc", "4g", 0, 0.3332, 0], ["In", "2d", 0, 0.5, 0.5], ["In", "4h", 0, 0.1625, 0.5], ["Se", "4i", 0.2799, 0, 0.7994], ["Se", "8j", 0.2414, 0.1733, 0.2053]], "relaxed_in": "r²SCAN+rVV10", "starting_structure": "a calculated one from the Alexandria database"}, "values": {"electron_mass_mₑ": 0.99, "electron_masses_by_direction_mₑ": {"along b": 0.69, "at 4° from a": 0.71, "at 4° from the normal to the ab plane": 5.2}, "electron_density_of_states_mass_mₑ": 2.2, "effective_density_of_conduction_states_at_300_K_per_cm3": 8.4e+19, "conduction_bottom_at": "zone-boundary point k = (0, 1, 0.5)", "distance_to_the_next_conduction_band_eV": 0.03, "hole_mass_mₑ": 0.22, "hole_masses_by_direction_mₑ": {"normal to the ab plane": 0.12, "along a": 0.4, "along b": 0.41}, "hole_density_of_states_mass_mₑ": 0.26, "effective_density_of_valence_states_at_300_K_per_cm3": 3.3e+18, "valence_top_at": "zone-boundary point k = (0, 0, 0.5)", "distance_to_the_next_valence_band_eV": 1.55}, "ground_state": {"method": "r²SCAN+rVV10", "program": "dft", "energy_above_hull_meV_per_atom": 40, "magnetic_order": "none"}, "notes_on_the_results": {"notes": ["HSE06 puts the conduction bottom at zone-boundary point k = (0, 1, 0), so the electrons' masses may differ from these.", "The remaining notes are on the crystal's structure and ground state.", "In r²SCAN+rVV10, a gap as narrow as this crystal's is often half the real one, or less."]}, "run_times": {"this_property": ["r²SCAN+rVV10 single point with band energies, 6 runs (12 atoms, 84 k-points): from 16 s (bands at 55 k-points) to 32 s (bands at 320 k-points) on 16 vCPUs (AMD EPYC), summing to 2.4 min.", "BoltzTraP2, band interpolation and Boltzmann transport (12 atoms, 5 bands, 648 irreducible k-points): 35 s on 4 vCPUs (Intel Xeon).", "Together these used 41 vCPU-minutes."]}}